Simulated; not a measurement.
{"formula": "KCoMnCl6", "space_group": "P1", "property": "magnetic ordering temperature, exchange couplings and magnons", "method": {"name": "r²SCAN+U+rVV10 (U = 2.3 eV on Co and 1.7 eV on Mn) fit to collinear orders' energies, with a classical Monte Carlo", "program": "The DFT code and UppASD 6.0.2", "known_error": "On oxides and fluorides with a U it was mostly too low, and came within a quarter of the measured ordering temperature for 7 of 9 in our first test but only 1 of 11 in a second, where it gave 0.1 to 2 times the measured one, and it was far too high for a ferromagnetic iodide."}, "notes": ["These values belong to the calculated collinear order, which may well not be the real one, and another order would have others.", "The couplings are from the energies of collinear orders, with the relaxed crystal held. 16 runs were made, in cells of up to 18 atoms. The k-meshes have 48 to 100 points.", "The model leaves out anisotropy, which can hold a collinear order against a small gain.", "The Curie–Weiss temperature is much rougher than an ordering temperature, and can have the wrong sign where couplings compete.", "A coupling's neighbours are the number of such pairs that an atom of its first site has, on average.", "With a U the couplings and magnons may still be too strong. Classical spins order too low, which can hide that in the temperature.", "The remaining notes are on the crystal's structure and ground state.", "In our tests on five chlorides and bromides, the gap in r²SCAN with a U was up to 1.5 eV too narrow.", "r²SCAN+U+rVV10 can choose the wrong magnetic order, or give one to a crystal that really has none."], "values": {"neel_temperature_K": null, "mean_field_temperature_K": null, "curie_weiss_temperature_K": 12, "model_keeps_the_order": false, "magnon_bandwidth_meV": null, "mean_spins_with_what_they_induce_μB": {"Co": 3.0, "Mn": 4.0}, "chief_couplings": [{"pair": "Co–Mn", "distance_Å": 3.6, "neighbours": 1, "spins": "opposed", "J_meV": -1.68}, {"pair": "Co–Mn", "distance_Å": 3.64, "neighbours": 1, "spins": "parallel", "J_meV": 4.66}, {"pair": "Co–Mn", "distance_Å": 3.64, "neighbours": 1, "spins": "opposed", "J_meV": -1.21}, {"pair": "Co–Co", "distance_Å": 6.19, "neighbours": 4, "spins": "opposed", "J_meV": 0.08}, {"pair": "Co–Co", "distance_Å": 6.81, "neighbours": 2, "spins": "parallel", "J_meV": -0.11}, {"pair": "Mn–Mn", "distance_Å": 6.19, "neighbours": 2, "spins": "opposed", "J_meV": 0.64}, {"pair": "Mn–Mn", "distance_Å": 6.19, "neighbours": 2, "spins": "opposed", "J_meV": 0.38}]}, "structure": {"cell": {"a": 6.194, "b": 6.185, "c": 6.812, "alpha": 91.07, "beta": 91.62, "gamma": 117.1}, "sites": [["K", "1a", 0, 0, 0], ["Co", "1a", 0.3315, 0.6777, 0.4976], ["Mn", "1a", 0.6732, 0.3295, 0.5011], ["Cl", "1a", 0.0057, 0.622, 0.2807], ["Cl", "1a", 0.3719, 0.9932, 0.7179], ["Cl", "1a", 0.3811, 0.3603, 0.3001], ["Cl", "1a", 0.6389, 0.6195, 0.7009], ["Cl", "1a", 0.6432, -0.0007, 0.3094], ["Cl", "1a", 1.0012, 0.3638, 0.6939]], "relaxed_in": "r²SCAN+U+rVV10 (U = 2.3 eV on Co and 1.7 eV on Mn)", "starting_structure": "a calculated one from the Alexandria database"}, "ground_state": {"method": "r²SCAN+U+rVV10", "program": "dft", "energy_above_hull_meV_per_atom": 42, "magnetic_order": "antiferromagnetic"}, "notes_on_the_results": {"notes": ["They are fitted to E = −Σ J e·e over pairs of unit vectors, so a positive J favours parallel spins. There are 8 couplings, out to 6.8 Å, which take in those of longer bonds. The fit has no separate term for 3 bonds within that reach, the shortest at 6.46 Å, so their couplings are either missing or taken in by others. The fit misses the energies by 0.03 meV per spin, where those energies span 7.6 meV per spin.", "All of one atom's couplings add up to: Co +7.01, Mn +5.51 meV. In such a sum each counts as positive where it favours this order. In the model, parallel spins lie 1.7 meV per spin above this order, with the structure held.", "Cooled in UppASD, the model ends in another collinear order, 0.11 meV per spin below this order. That gain is 3.3% of the cooled state's energy. In that state the Co–Co pairs at 6.81 Å that are parallel in this order have a mean cosine of −1.00.", "In a classical Monte Carlo (UppASD) the cooled state orders at 6.7 K, against 25 K in mean field. Since that state isn't the collinear order that was calculated, neither of its temperatures is given as a value.", "With the same couplings, quantum spins that all had one S would have mean-field and Curie–Weiss temperatures (S + 1)/S times as large as these classical ones. But the model's moments differ in size, and if the real spins do too, no such factor holds.", "The remaining notes are on the crystal's structure and ground state.", "The crystal's structure is within 0.1 Å of space group C2."]}, "run_times": {"this_property": ["r²SCAN+U+rVV10 single point, 16 runs (spin-polarised): from 15 s (9 atoms, 100 k-points) to 94 s (18 atoms, 48 k-points) on 16 vCPUs (Intel Xeon), summing to 11 min.", "UppASD, classical Heisenberg Monte Carlo temperature scan with the model's ground state (4 spins and 16 couplings per cell, supercells of some thousands of spins): 33 s on 16 vCPUs (AMD EPYC).", "Together these used 3.0 vCPU-hours."]}}